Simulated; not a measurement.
{"material": "amorphous Si₆₄La₃₆ oxide", "family": "silicate glasses and oxynitrides", "design": {"base": "Si", "second": "La", "second_percent": 36, "third": null, "third_percent": 0, "fourth": null, "fourth_percent": 0, "nitrogen": 0}, "nominal_atomic_percent": {"La": 12.77, "O": 64.54, "Si": 22.7}, "method": "One cell of this glass, which learned potentials quenched from the melt and DFT then relaxed. One cell's values scatter about the glass's. Springs kept the hot anions from pairing. So fast a quench leaves more disorder than a real glass has, and the composition may really crystallise or unmix. VASP then calculated the cells in r²SCAN+rVV10 at one k-point, without spin. A cell counts as relaxed if no force is over 0.15 eV/Å. A learned potential proposes how the ions follow a strain or a field, and directions in which it slides are pinned. That can leave one cell's modulus a fifth too high. The moduli are Voigt's averages, an upper bound. Neighbours are counted within 1.32 times the cation's usual distance to its three nearest anions, and their means are over the cations. The mean bond length averages each kind of bond's median. The formation energy is from the elements' crystals and molecules, whose runs had their own cutoff and k-meshes, with no correction. The electrons' responses are plain r²SCAN's. The spectrum is of independent electrons on a finer mesh, with the empty bands raised by HSE06's shift. Tauc's line is fitted where α is 30,000 to 200,000 per cm, and no gap is given where it ends well below the cells' lowest transitions. The index is at 633 nm, from ε∞ in a finite field, with that spectrum's dispersion.", "check_against_measurements": {"summary": "Against measurements on dense films and bulk glasses of oxides and oxynitrides, this method's mean error, and its root-mean-square error in a change, were: density 1% low and 5% (45 cases); Young's modulus 18% low and 21% (29 cases); index 1% high and 3% (34 cases); dielectric constant κ 3% low and 37% (76 cases); Tauc gap 13% low and 23% (31 cases, and 1 with no value). Over amorphous materials of all sorts, they were 1% high and 2% for 50 bond lengths, and 1% high and 13% for 53 coordination numbers. No formation energy or thermal conductivity was compared.", "properties": {"density": {"bar": "met", "least_change_taken_as_resolved": "12%"}, "Young's modulus": {"bar": "missed, with an error in a change of 21% (23% among films), against a bar of 11% and 64% for predicting no change", "least_change_taken_as_resolved": "26%"}, "refractive index": {"bar": "missed, with an error in a change of 4.1% among films, against a bar of 3.5% and 19% for predicting no change", "least_change_taken_as_resolved": "7%"}, "dielectric constant κ": {"bar": "missed, with an error in a change of 37% (45% among films), against a bar of 15% and 90% for predicting no change", "least_change_taken_as_resolved": "57%"}, "Tauc gap": {"bar": "missed, with an error in a change of 23%, against a bar of 9% and 39% for predicting no change", "least_change_taken_as_resolved": "26%"}, "mean bond length": {"bar": "missed, with an error in a change of 2.7% among films, against a bar of 2% and 22% for predicting no change", "least_change_taken_as_resolved": "4%"}, "mean coordination number": {"bar": "missed, with an error in a change of 13% (15% among films), against a bar of 10% and 69% for predicting no change", "least_change_taken_as_resolved": "17%"}}}, "known_limit": "In the comparison with measurements, five of nine films with much La or Zr had a calculated κ of 1.6 to 1.8 times the measured one, though two of LaLuO₃ had a third too little. So a rise in κ that comes from adding either may not be real.", "atoms_in_the_cell": {"La": 12, "O": 64, "Si": 23}, "density_g_per_cm3": 3.995, "youngs_modulus_gpa": 84.557, "mean_coordination": 5.057, "mean_bond_length_angstrom": 2.073, "formation_energy_ev_per_atom": -3.264, "static_dielectric_constant": 10.084, "refractive_index": 1.719, "tauc_gap_ev": 6.659, "bulk_modulus_gpa": 65.212, "shear_modulus_gpa": 32.93, "electronic_dielectric_constant": 2.91, "hse06_gap_between_levels_at_gamma_ev": 5.934, "failures": [], "structure_from_the_learned_potential": {"cubic_cell_side_angstrom": 11.172, "positions_angstrom": {"La": [[4.119, 8.593, 5.133], [10.182, 1.031, 3.56], [8.046, 4.908, 10.232], [7.607, 1.798, 1.067], [0.504, 10.651, 6.459], [8.765, 5.748, 2.578], [6.975, 1.883, 8.032], [6.045, 8.942, 9.761], [1.38, 0.453, 0.277], [5.19, 5.27, 3.46], [2.271, 3.354, 8.941], [3.337, 6.751, 10.613]], "O": [[8.945, 10.907, 2.011], [4.955, 8.174, 0.584], [0.428, 1.65, 9.746], [4.676, 4.843, 5.603], [3.264, 7.134, 3.439], [10.972, 7.742, 9.478], [1.936, 4.934, 4.047], [7.412, 10.696, 8.468], [5.728, 6.242, 9.933], [5.697, 0.496, 1.5], [10.714, 9.703, 4.424], [7.492, 8.844, 6.704], [10.582, 4.55, 2.071], [8.458, 8.427, 9.099], [4.879, 10.768, 10.109], [7.392, 4.572, 4.083], [2.003, 10.163, 9.764], [11.015, 6.674, 6.966], [2.363, 4.307, 6.544], [9.15, 5.491, 8.339], [3.253, 1.658, 10.84], [7.813, 4.104, 1.176], [6.529, 4.19, 8.466], [8.551, 6.574, 5.935], [3.245, 10.457, 1.992], [0.632, 2.942, 5.2], [1.219, 0.659, 2.837], [6.043, 2.002, 10.403], [7.367, 9.023, 1.023], [3.08, 4.477, 10.79], [5.686, 2.674, 4.076], [4.114, 5.223, 8.146], [7.466, 2.58, 5.992], [9.769, 9.357, 0.011], [11.025, 3.242, 7.954], [3.427, 10.355, 7.402], [9.871, 4.38, 5.991], [6.291, 6.703, 7.485], [10.095, 1.477, 6.135], [9.029, 6.837, 11.17], [8.176, 2.136, 3.445], [9.867, 9.971, 7.451], [2.041, 5.753, 1.592], [4.531, 0.331, 3.893], [5.46, 9.34, 2.872], [2.095, 1.397, 7.201], [10.664, 3.896, 10.587], [3.109, 2.574, 4.544], [4.667, 1.24, 6.189], [9.616, 8.35, 2.45], [2.271, 10.003, 4.569], [0.973, 9.347, 2.261], [1.507, 8.602, 7.734], [8.858, 2.419, 9.468], [6.571, 6.873, 2.293], [3.162, 6.946, 6.298], [1.414, 3.155, 1.109], [6.128, 7.391, 4.983], [0.513, 7.134, 3.492], [4.32, 1.606, 8.575], [3.864, 8.32, 8.967], [1.702, 6.116, 8.902], [10.282, 1.988, 1.254], [3.91, 3.915, 2.08]], "Si": [[4.669, 1.17, 10.233], [1.911, 6.306, 3.163], [10.619, 2.981, 6.358], [9.592, 8.007, 10.234], [2.051, 3.681, 5.047], [9.635, 5.761, 6.866], [0.716, 7.19, 8.245], [7.13, 7.319, 6.217], [10.427, 2.704, 9.431], [2.722, 9.38, 8.595], [5.7, 5.544, 8.467], [8.398, 9.574, 7.863], [3.597, 5.455, 6.584], [2.668, 4.209, 1.17], [8.912, 9.444, 1.402], [10.956, 3.438, 1.017], [4.497, 1.759, 4.643], [6.06, 8.274, 1.746], [4.798, 10.807, 2.44], [3.573, 0.833, 7.336], [7.283, 3.009, 4.48], [11.041, 8.637, 3.256], [1.969, 10.43, 3.054]]}}, "structure_relaxed_by_dft": {"cubic_cell_side_angstrom": 11.152, "positions_angstrom": {"La": [[4.108, 8.583, 5.146], [10.131, 1.011, 3.565], [8.012, 4.906, 10.194], [7.618, 1.785, 1.012], [0.531, 10.628, 6.46], [8.766, 5.742, 2.549], [6.91, 1.887, 8.001], [6.043, 8.937, 9.736], [1.354, 0.44, 0.286], [5.183, 5.254, 3.515], [2.206, 3.383, 8.942], [3.327, 6.734, 10.578]], "O": [[8.913, 10.878, 1.995], [4.917, 8.165, 0.574], [0.386, 1.599, 9.712], [4.683, 4.809, 5.665], [3.269, 7.134, 3.432], [10.972, 7.737, 9.449], [1.957, 4.928, 4.047], [7.433, 10.698, 8.464], [5.737, 6.243, 9.924], [5.69, 0.483, 1.466], [10.699, 9.681, 4.421], [7.482, 8.852, 6.688], [10.594, 4.554, 2.071], [8.445, 8.395, 9.078], [4.882, 10.778, 10.025], [7.407, 4.564, 4.072], [2.017, 10.112, 9.779], [11.003, 6.667, 6.918], [2.34, 4.291, 6.548], [9.168, 5.481, 8.331], [3.229, 1.647, 10.859], [7.866, 4.079, 1.148], [6.506, 4.198, 8.412], [8.531, 6.568, 5.93], [3.238, 10.469, 2.008], [0.614, 2.942, 5.167], [1.193, 0.668, 2.862], [6.012, 2.04, 10.383], [7.346, 8.978, 1.006], [3.098, 4.47, 10.771], [5.677, 2.694, 4.096], [4.083, 5.25, 8.172], [7.515, 2.557, 5.972], [9.756, 9.331, 0.006], [10.958, 3.21, 7.931], [3.402, 10.369, 7.399], [9.852, 4.371, 5.966], [6.272, 6.731, 7.483], [10.096, 1.44, 6.087], [9.037, 6.805, 0.001], [8.135, 2.115, 3.4], [9.883, 9.93, 7.46], [2.045, 5.739, 1.586], [4.565, 0.331, 3.9], [5.452, 9.316, 2.868], [2.063, 1.425, 7.175], [10.667, 3.872, 10.554], [3.094, 2.552, 4.543], [4.666, 1.253, 6.199], [9.592, 8.325, 2.447], [2.273, 9.997, 4.58], [0.975, 9.331, 2.259], [1.521, 8.583, 7.717], [8.801, 2.402, 9.481], [6.532, 6.836, 2.281], [3.139, 6.928, 6.28], [1.428, 3.142, 1.102], [6.109, 7.38, 4.973], [0.514, 7.114, 3.491], [4.265, 1.66, 8.573], [3.882, 8.299, 8.92], [1.68, 6.07, 8.87], [10.276, 1.975, 1.251], [3.924, 3.92, 2.095]], "Si": [[4.64, 1.194, 10.22], [1.919, 6.295, 3.157], [10.584, 2.959, 6.328], [9.588, 7.979, 10.207], [2.04, 3.667, 5.043], [9.624, 5.75, 6.846], [0.718, 7.17, 8.207], [7.117, 7.324, 6.207], [10.377, 2.671, 9.415], [2.731, 9.364, 8.583], [5.68, 5.556, 8.449], [8.402, 9.56, 7.855], [3.571, 5.441, 6.601], [2.684, 4.194, 1.172], [8.888, 9.412, 1.39], [10.949, 3.43, 1.015], [4.495, 1.76, 4.645], [6.029, 8.244, 1.735], [4.803, 10.792, 2.437], [3.545, 0.871, 7.332], [7.285, 2.996, 4.465], [11.019, 8.615, 3.253], [1.96, 10.425, 3.065]]}}, "run_times": ["melt and quench on the learned potential PET-MAD-S 1.6 (with VASP's single points, to correct its pressure), 6 runs (96 to 104 atoms): 4,577 to 7,259 s each on 4 vCPUs (AMD EPYC, Intel Xeon).", "r²SCAN+rVV10 relaxation in VASP, 6 runs (96 to 104 atoms): 460 to 3,489 s each on 16 vCPUs (AMD EPYC).", "r²SCAN response to a field in VASP, 4 runs (96 to 104 atoms): 1,430 to 2,830 s each on 16 vCPUs (AMD EPYC, Intel Xeon).", "r²SCAN+rVV10 force constants in VASP, 4 runs (96 to 104 atoms): 503 to 988 s each on 16 vCPUs (AMD EPYC, Intel Xeon).", "r²SCAN+rVV10 elastic constants in VASP, 6 runs (96 to 104 atoms): 940 to 1,733 s each on 16 vCPUs (AMD EPYC, Intel Xeon).", "HSE06 levels in VASP, 4 runs (96 to 104 atoms): 226 to 469 s each on 16 vCPUs (AMD EPYC).", "r²SCAN optical spectrum in VASP, 4 runs (96 to 104 atoms): 594 to 1,146 s each on 16 vCPUs (AMD EPYC, Intel Xeon).", "r²SCAN response to a field in VASP (again, by damped steps, as the Born charges had missed their sum rule) (96 atoms): 2,952 s on 16 vCPUs (AMD EPYC)."]}